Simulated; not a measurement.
{"formula": "Se2O2F2", "space_group": "C2", "property": "one free layer's structure and bands, and the energy to peel it off the crystal", "method": {"name": "r²SCAN+rVV10, with HSE06 for the gap that is marked so", "program": "dft", "known_error": "In our tests its exfoliation energies lay within the wide scatter of measurements for three crystals and 35% under the one measurement for a fourth, the gaps of 11 monolayers were on average a fifth narrower than tunnelling spectra give on a substrate (which itself narrows them), and the ionisation energies of three dichalcogenides were within 0.15 eV of the usual values on a substrate, so that with the narrow gaps their affinities came out 0.4 to 0.6 eV too large, while wide-gap BN's ionisation energy was 1.5 eV too small. Those tests were all without HSE06."}, "notes": ["Here k is in the reciprocal vectors of the layer's cell.", "The layer's values leave out spin–orbit coupling.", "The shortest contact between the crystal's layers is F–F.", "The layer was relaxed with about 14 Å of vacuum between its images, keeping its symmetry, and wasn't tested for distortions or unstable vibrations. Its cell is converged to about 0.3% by its stress, with any steps made between relaxations in fixed cells.", "The space group and the ground state are the bulk crystal's, as are the sizes of the errors in the later notes, though their warnings about the method hold for the layer too.", "The remaining notes are on the crystal's structure and ground state.", "The gap in r²SCAN+rVV10 is typically 20 to 30% too narrow, by our tests."], "caution": "Some of these results are doubtful; see the notes after them.", "structure": {"free_layer": {"layer_group_in_its_standard_setting": "c211", "cell": {"a": 4.387, "b": 4.415, "gamma": 119.79}, "columns": ["element", "x", "y", "height_Å"], "atoms": [["Se", 0.1107, 0.2292, -0.971], ["Se", 0.8816, 0.7708, 0.971], ["O", 0.5289, 0.3798, -0.606], ["O", 0.1491, 0.6202, 0.606], ["F", 0.0879, 0.899, -2.067], ["F", 0.1889, 0.101, 2.067]], "relaxed_in": "r²SCAN+rVV10"}, "bulk_crystal": {"cell": {"a": 7.662, "b": 4.371, "c": 6.544, "beta": 121.02}, "sites": [["Se", "4c", 0.1921, 0, 0.1719], ["O", "4c", 0.2331, 0.3478, 0.1058], ["F", "4c", 0.1096, 0.1377, 0.3673]], "relaxed_in": "r²SCAN+rVV10", "starting_structure": "a calculated one from the Alexandria database"}}, "values": {"exfoliation_energy_meV_per_Å2": 15.8, "exfoliation_energy_meV_per_atom": 44, "layer_band_gap_eV": 2.14, "layer_gap_is_direct": null, "layer_least_direct_gap_eV": 2.15, "layer_least_direct_gap_at": "k = (0, 0.5)", "layer_band_gap_hse06_eV": 2.81, "layer_ionisation_energy_eV": 6.58, "layer_electron_affinity_eV": 4.44, "layer_magnetic_order": "none", "layer_thickness_between_outermost_nuclei_Å": 4.13, "layer_strain_when_freed_percent": {"least": 0.0, "greatest": 0.4}, "layer_spacing_in_the_crystal_Å": 5.61, "shortest_contact_between_layers_Å": 2.93}, "ground_state": {"method": "r²SCAN+rVV10", "program": "dft", "energy_above_hull_meV_per_atom": 122, "magnetic_order": "none"}, "notes_on_the_results": {"notes": ["The layer's gap comes out indirect, with its valence top at k = (0, 0.5) and its conduction bottom at a point near k = (0.2, 0.4), but by under 0.1 eV, too little for the method to settle.", "In HSE06, by the DFT code, at the same positions and without spin–orbit coupling, the layer's gap is 2.81 eV, direct or nearly so. The crystal's gap in HSE06 is 2.30 eV."]}, "run_times": {"this_property": ["r²SCAN+rVV10 single point, 9 runs (6 atoms): from 10 s (36 k-points, cell with vacuum) to 14 s (180 k-points) on 4 vCPUs (AMD EPYC), summing to 1.7 min.", "r²SCAN+rVV10 relaxation in a fixed cell, 4 runs (6 atoms, 36 k-points, cell with vacuum): from 12 s (5 steps) to 18 s (6 steps) on 4 vCPUs (AMD EPYC), summing to 64 s.", "r²SCAN+rVV10 single point with band energies, 2 runs (6 atoms, 36 k-points, cell with vacuum): 11 s (bands at 23 k-points) and 18 s (bands at 69 k-points) on 4 vCPUs (AMD EPYC).", "HSE06 single point with band energies (6 atoms, 36 k-points, bands at 3 k-points): 17 s on 16 vCPUs (AMD EPYC).", "HSE06 single point (6 atoms, 96 k-points): 9 s on 16 vCPUs (Intel Xeon).", "Together these used 20 vCPU-minutes."]}}